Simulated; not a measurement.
{"formula": "SrLa4As5", "space_group": "Immm", "property": "orbital make-up of the electronic states", "method": {"name": "r²SCAN+rVV10, with Löwdin's projections of the states", "program": "our DFT code", "known_error": "In our tests on 61 crystals, our DFT code and VASP agreed within 0.05 eV on a centre and 1 point on a share nine times in ten, but another choice of orbitals often changes a share by 10 to 60% of itself, and typically moves a centre by 0.1 eV, or by 0.3 for an early metal's d and 0.7 for a metal's p."}, "notes": ["Our DFT code projects the states on free atoms' orbitals, made orthogonal by Löwdin's method, and our own script averages over energy, so counts and shares are approximate.", "A shell's centre is the mean energy of the middle 80% of its filled states, over all its element's atoms, and its marks are the means around their 10% and 90% points. Its count includes its share of the bonds, so a formally empty shell has one too.", "Energies are from the Fermi level, and states are counted down to −12 eV, or −17 for La 5d, As 4s and As 4p. A shell may have gaps between its marks, so its centre is a mean and needn't be a level. Weight in a distant band can pull a mark far out, and the centre too.", "Densities of states are of both spins, and are converged to about 5%, except beside narrow peaks and in dips. Those at the Fermi level are averaged over about 0.1 eV, so beside a steep edge they take in its tail.", "The rest of the states lies in shells that aren't named, such as most elements' outer s, or in no orbital, as between the atoms. Most metals' empty p shells aren't projected on, so their neighbours' counts and shares take in part of that weight.", "The empty d shell of Sr is projected on for the shares, and not for the counts.", "The d shells of Sr and La are wide enough to take in part of the neighbours' states, so their weight in the filled states and at the Fermi level can be too high.", "The f shell of La is empty in the free atom, so its count is mixed in from other states, and its weight in the filled states and at the Fermi level depends much on the projection."], "values": {"filled_shells": {"La 5d": {"electrons_per_atom": 1.9, "centre_eV": null, "lower_mark_eV": null, "upper_mark_eV": -0.5}, "La 4f": {"electrons_per_atom": 0.2, "centre_eV": -0.72, "lower_mark_eV": -3.9, "upper_mark_eV": -0.1}, "As 4s": {"electrons_per_atom": 1.6, "centre_eV": -9.12, "lower_mark_eV": -10.0, "upper_mark_eV": -8.8}, "As 4p": {"electrons_per_atom": 4.0, "centre_eV": -1.08, "lower_mark_eV": -2.5, "upper_mark_eV": -0.3}}, "states_at_the_fermi_level_per_eV_per_atom": 0.62, "mean_states_per_eV_per_atom_in_ranges_from_the_fermi_level": {"−1.5 to 0 eV": 1.42, "−0.3 to 0 eV": 0.9, "0 to 0.3 eV": 0.3, "0 to 1.5 eV": 0.12}, "shares_at_the_fermi_level_percent": {"As 4p": 74, "La 5d": 11, "La 4f": 8, "Sr 4d": 4, "the rest": 3}, "states_at_the_fermi_level_per_eV_per_atom_of_its_element": {"Sr 4d": 0.22, "La 5d": 0.17, "La 4f": 0.13, "As 4s": 0.002, "As 4p": 0.92}}, "structure": {"cell": {"a": 4.382, "b": 6.184, "c": 21.951}, "sites": [["Sr", "2a", 0, 0, 0], ["La", "4i", 0, 0, 0.2003], ["La", "4i", 0, 0, 0.4013], ["As", "2d", 0.5, 0, 0.5], ["As", "4j", 0.5, 0, 0.1055], ["As", "4j", 0.5, 0, 0.3013]], "relaxed_in": "r²SCAN+rVV10", "starting_structure": "a calculated one from the Alexandria database"}, "ground_state": {"method": "r²SCAN+rVV10", "program": "our DFT code", "energy_above_hull_meV_per_atom": 61, "magnetic_order": "none"}, "notes_on_the_results": {"notes": ["Part of La 5d lies far down, among the s bands, which pull its lower mark down to −8.2 eV, and can pull its centre too, which comes out at −1.81 eV, so neither is given as a value.", "Within 1.5 eV of the Fermi level the density of states, per eV and atom and averaged over about 0.1 eV, is highest (2.11) at −1.00 eV. It stays above half of that from −1.38 to −0.28 eV. Unaveraged, it is under 0.002, as in a gap or a very light band, from about +0.49 to +0.79 eV."]}, "run_times": {"this_property": ["Our DFT code, r²SCAN+rVV10 single point with density of states, 2 runs (10 atoms, 8×8×8 k-mesh, 15×15×15 k-mesh for the density of states): 87 to 89 s each on 16 vCPUs (AMD EPYC).", "Of these, the runs added for the analysis of the shells (methods run: r²SCAN+rVV10) used 23 vCPU-minutes.", "Of these, the runs added for the analysis of the Fermi level (methods run: r²SCAN+rVV10) used 24 vCPU-minutes.", "A calculation may also rest on runs that weren't added for it."]}}